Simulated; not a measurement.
{"formula": "Cu2HgSnSeS3", "space_group": "Cm", "property": "surface energy and work function", "of": {"face": "(1 1 0)", "terminations": ["Hg, with Se at 0.58 Å beneath it as cut", "S, with Cu at 0.77 Å and S at 1.40 Å beneath it as cut"]}, "method": {"name": "r²SCAN on a slab", "program": "dft", "known_error": "In our r²SCAN tests, work functions were 0.2 eV too low on average and up to 0.7 (37 faces of 16 crystals), and five elements' mean surface energies within 21% of measurement; compounds' are untested."}, "notes": ["The surface stress is rough: in our test on one face of a metal, it went from 0.8 to 1.9 N/m with the mesh and the thickness.", "The cut breaks 5.7 Hg–S (2.58 to 2.59 Å), 2.8 Cu–S (2.30 Å) and 2.8 Cu–Se (2.45 Å) bonds per nm², for the two new faces together.", "The slab's two sides differ, so its energy and stress are their means, and any pair of numbers is in the order of the terminations.", "The slab is bare and stoichiometric. A learned potential (PET-OMat) chose its cut and starting positions, from which r²SCAN relaxed it, with its middle held. A reconstruction may have been missed, and no other thickness was tried.", "The values leave out spin–orbit coupling.", "The remaining notes are on the crystal's structure and ground state.", "r²SCAN puts Cu's and Ag's filled d levels too high, so such a compound's gap is typically 0.6 to 1.1 eV too narrow, and can close."], "caution": "Some of these results are doubtful; see the notes after them.", "values": {"mean_surface_energy_J_per_m2": 0.52, "work_function_eV": [5.46, 6.15], "mean_tensile_surface_stress_averaged_over_directions_N_per_m": 0.8, "outer_atoms_move_out_from_slab_middle_A": [{"Hg": 0.04}, {"S": -0.2}]}, "structure": {"cell": {"a": 7.993, "b": 7.996, "c": 6.811, "beta": 125.59}, "sites": [["Cu", "4b", 0, 0.2354, 0], ["Hg", "2a", 0.4927, 0, 0.4815], ["Sn", "2a", 0.9855, 0, 0.4834], ["Se", "2a", 0.3779, 0, 0.7762], ["S", "2a", 0.8892, 0, 0.7654], ["S", "4b", 0.351, 0.2607, 0.2053]], "relaxed_in": "r²SCAN", "starting_structure": "a calculated one from the Open Quantum Materials Database", "slab": {"atoms": 24, "thickness_A": 15.1, "surface_cell": {"a": 5.65, "b": 6.81, "gamma": 114.3}}}, "ground_state": {"method": "r²SCAN", "program": "dft", "energy_above_hull_meV_per_atom": 26, "magnetic_order": "none"}, "notes_on_the_results": {"notes": ["Relaxing moves Hg atoms by up to 2.0 Å, so the values are of a face that has rearranged, and may no longer end as it was cut.", "Another cut of this face gives 0.4 J/m², as the mean of its two sides."]}, "run_times": {"this_property": ["The learned potential PET-OMat, first guess at the structure, which DFT may not use (8 atoms): 12 s on 4 vCPUs (AMD EPYC).", "The learned potential PET-OMat, screening and relaxations of candidate slabs, 3 runs (at most 112 atoms): from 49 s (1 face) to 4.0 min (13 faces) on 16 vCPUs, summing to 5.7 min.", "r²SCAN relaxation in a fixed cell, 5 runs (cell with vacuum): from 99 s (24 atoms, 49 k-points, 5 steps) to 4.0 min (48 atoms, 24 k-points, 6 steps) on 16 vCPUs (AMD EPYC), summing to 12 min.", "r²SCAN single point, 10 runs: from 34 s (8 atoms, 1,200 k-points) to 3.5 min (48 atoms, 48 k-points, cell with vacuum) on 16 vCPUs (AMD EPYC), summing to 18 min.", "r²SCAN single point with band energies, 3 runs (cell with vacuum): from 2.2 min (24 atoms, 100 k-points, bands at 38 k-points) to 4.4 min (48 atoms, 48 k-points, bands at 17 k-points) on 16 vCPUs (AMD EPYC), summing to 11 min.", "Together these used 12 vCPU-hours.", "These runs were for 5 cuts of its faces together."]}}